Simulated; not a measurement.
{"formula": "ScAu", "space_group": "P2_1/m", "property": "orbital make-up of the electronic states", "method": {"name": "r²SCAN, with Löwdin's projections of the states", "program": "our DFT code", "known_error": "In our tests on 61 crystals, our DFT code and VASP agreed within 0.05 eV on a centre and 1 point on a share nine times in ten, but another choice of orbitals often changes a share by 10 to 60% of itself, and typically moves a centre by 0.1 eV, or by 0.3 for an early metal's d and 0.7 for a metal's p."}, "notes": ["Our DFT code projects the states on free atoms' orbitals, made orthogonal by Löwdin's method, and our own script averages over energy, so counts and shares are approximate.", "A shell's centre is the mean energy of the middle 80% of its filled states, over all its element's atoms, and its marks are the means around their 10% and 90% points. Its count includes its share of the bonds, so a formally empty shell has one too.", "Energies are from the Fermi level, and states are counted down to −12 eV, or −17 for Sc 3d. A shell may have gaps between its marks, so its centre is a mean and needn't be a level. Weight in a distant band can pull a mark far out, and the centre too.", "Densities of states are of both spins, and are converged to about 5%, except beside narrow peaks and in dips. Those at the Fermi level are averaged over about 0.1 eV, so beside a steep edge they take in its tail.", "The rest of the states lies in shells that aren't named, such as most elements' outer s, or in no orbital, as between the atoms. Most metals' empty p shells aren't projected on, so their neighbours' counts and shares take in part of that weight.", "The d shell of Sc is wide enough to take in part of the neighbours' states, so its weight in the filled states and at the Fermi level can be too high.", "These states are calculated without spin–orbit coupling, which would split Au 5d."], "structure": {"cell": {"a": 3.39, "b": 4.503, "c": 5.355, "beta": 103.16}, "sites": [["Sc", "2e", 0.1158, 0.25, 0.2819], ["Au", "2e", 0.4219, 0.25, 0.8205]], "relaxed_in": "r²SCAN", "starting_structure": "a calculated one from the Alexandria database"}, "values": {"filled_shells": {"Sc 3d": {"electrons_per_atom": 1.9, "centre_eV": -2.12, "lower_mark_eV": -5.9, "upper_mark_eV": -0.2}, "Au 5d": {"electrons_per_atom": 9.6, "centre_eV": -5.23, "lower_mark_eV": -6.2, "upper_mark_eV": -4.1}}, "states_at_the_fermi_level_per_eV_per_atom": 0.7, "mean_states_per_eV_per_atom_in_ranges_from_the_fermi_level": {"−1.5 to 0 eV": 0.58, "−0.3 to 0 eV": 0.76, "0 to 0.3 eV": 0.59, "0 to 1.5 eV": 0.93}, "shares_at_the_fermi_level_percent": {"Sc 3d": 64, "Au 5d": 3, "the rest": 33}, "states_at_the_fermi_level_per_eV_per_atom_of_its_element": {"Sc 3d": 0.9, "Au 5d": 0.048}}, "ground_state": {"method": "r²SCAN", "program": "our DFT code", "energy_above_hull_meV_per_atom": 0, "magnetic_order": "none"}, "notes_on_the_results": {"notes": ["Within 1.5 eV of the Fermi level the density of states, per eV and atom and averaged over about 0.1 eV, is highest (1.70) at +1.40 eV. Within 1.5 eV of the Fermi level it is lowest (0.24) at the lower end of that range."]}, "run_times": {"this_property": ["Our DFT code, r²SCAN single point with density of states (4 atoms, 616 k-points, 3,900-point k-mesh for the density of states): 18 s on 16 vCPUs (AMD EPYC)."]}}